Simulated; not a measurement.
{"formula": "Mg2Ga2SeS4", "space_group": "P-3m1", "property": "point defect", "of": {"defect": "Se on S's site", "site": ["S", "2d", "1/3", "2/3", 0.3971]}, "method": {"name": "HSE06 supercell at one k-point, with the atoms held where r²SCAN+rVV10 left them after a search in PBEsol, and corrected for its size", "program": "VASP 6.6.1, with our DFT code for the band gap and the permittivities, and pydefect 0.10.1 for the correction", "known_error": "This sort of defect wasn't checked systematically, but donors' levels deeper than 0.1 eV were 0.3 eV from measured ones on average, and anion vacancies' 0.5 eV."}, "notes": ["Charges from +2 to −2 were calculated, in a supercell of 63 atoms whose images lie 9.9 Å apart. There, at one mean-value k-point, away from Γ, VASP relaxed 17 defect structures with PBEsol, and then, with r²SCAN+rVV10, the best at each charge that the defect held. A relaxation stops, often at its first step in the second functional, once it is predicted to gain under 4 meV more in the first or 8 meV in the second, and that gain is counted. One that runs out of steps may have up to 50 meV left. The size correction (after Kumagai and Oba) uses a static permittivity of 7.3 to 10.8 by axis. Of two sites it is on the one that is lowest at a charge of 0, by 0.39 eV in PBEsol. Its other charges were started only there, and on another site its levels may differ.", "VASP then ran HSE06 on one of the defect's structures and on the perfect cell, with the atoms held. Those are the states that were stable in r²SCAN or might become so, and the hybrid hasn't tested any other charge. The valence-band top is the perfect cell's highest level, moved by r²SCAN's step from its k-point to the true top, and the gap of 1.3 eV is HSE06's by our DFT code.", "An electron that might trap itself beside it wasn't sought. Only the nearest neighbours are listed, so longer bonds may be left out."], "caution": "The crystal's structure or ground state is in some doubt; see the notes after the results.", "values": {"host_band_gap_eV": 1.34, "stable_charges": [0], "transition_levels": []}, "structure": {"cell": {"a": 3.734, "c": 15.343}, "sites": [["Mg", "2d", "1/3", "2/3", 0.1056], ["Ga", "2d", "1/3", "2/3", 0.6661], ["Se", "1a", 0, 0, 0], ["S", "2d", "1/3", "2/3", 0.3971], ["S", "2d", "1/3", "2/3", 0.8084]], "relaxed_in": "r²SCAN+rVV10", "starting_structure": "a calculated one, made by putting other elements into a structure from the Materials Project or the Crystallography Open Database and relaxing it with the learned potential PET-OMat"}, "ground_state": {"method": "r²SCAN+rVV10", "program": "our DFT code", "energy_above_hull_meV_per_atom": 42, "magnetic_order": "none"}, "notes_on_the_results": {"notes": ["The defect is neutral at every Fermi level, with no level found in the gap. No positive state was found to be stable in the gap. No negative state was found to be stable in the gap.", "Counting from the valence-band top, the study from r²SCAN+rVV10's energies, in the same gap, has no level in the gap.", "At a charge of 0, it has 3 Ga at 2.47 Å, where S had 3 Ga at 2.36 Å.", "The remaining notes are on the crystal's structure and ground state.", "At its size, the gap in r²SCAN+rVV10 is typically 20 to 40% too narrow, by our tests, and can be under half the real one."]}, "run_times": {"this_property": ["Our DFT code, r²SCAN single point (9 atoms, 72 k-points): 4 s on 4 vCPUs (Intel Xeon 6975P-C).", "Our DFT code, r²SCAN single point (9 atoms, 300 k-points): 3 s on 16 vCPUs (AMD EPYC).", "Our DFT code, r²SCAN single point with band energies, 3 runs (9 atoms, 144 k-points): from 10 s (bands at 4 k-points) to 38 s (bands at 95 k-points) on 4 vCPUs, summing to 61 s.", "Our DFT code, HSE06 single point (9 atoms, 98 k-points): 23 s on 16 vCPUs (Intel Xeon).", "Our DFT code, r²SCAN DFPT Γ-point phonons, permittivity and Born charges with their ground state (9 atoms, 144 k-points, 432-point k-mesh for the density and further k-points of its own for the field's response): 3.1 min on 4 vCPUs (Intel Xeon 6975P-C).", "pydefect, finite-size charge corrections, 14 runs: 2 to 3 s each on 4 vCPUs, summing to 29 s.", "Its runs, timed or not, include those on the perfect crystal, and the semilocal search for the defect's structures."]}}